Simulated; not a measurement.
{"formula": "AcCuTh2N4", "space_group": "Cmcm", "property": "effective masses", "method": {"name": "r²SCAN without spin–orbit coupling or phonons, as the bare bands' conductivity masses, averaged over each edge's carriers at 300 K", "program": "The DFT code and BoltzTraP2 26.3.1", "known_error": "We have no test on the bands of thorium, whose masses depend strongly on the functional."}, "notes": ["A carrier's mass is the harmonic mean over directions.", "The distance to the next band is the least at one k-point, among the states within 0.1 eV of the edge.", "In reality an actinide's 5f bands are much changed by spin–orbit coupling and by correlation, which are left out, so the figures for any edge that is made of them are only a rough guide.", "Coordinates of k are in the reciprocal axes of the conventional cell.", "The remaining notes are on the crystal's structure and ground state.", "The gap in r²SCAN is typically 20 to 30% too narrow, by our tests.", "With spin–orbit coupling a gap in r²SCAN is usually too narrow, so it needn't be nearer the real one than the gap without."], "values": {"electron_mass_mₑ": 1.3, "electron_masses_by_direction_mₑ": {"along a": 0.82, "along b": 1.6, "along c": 2.6}, "electron_density_of_states_mass_mₑ": 1.8, "effective_density_of_conduction_states_at_300_K_per_cm3": 6e+19, "conduction_bottom_at": "zone-boundary point k = (0, 1, 0)", "distance_to_the_next_conduction_band_eV": 0.0, "hole_mass_mₑ": 1.5, "hole_masses_by_direction_mₑ": {"along a": 0.75, "along c": 2.3, "along b": 3.6}, "hole_density_of_states_mass_mₑ": 2.7, "effective_density_of_valence_states_at_300_K_per_cm3": 1.1e+20, "valence_top_at": "zone-boundary point k = (0.5, 0.5, 0)", "distance_to_the_next_valence_band_eV": 0.03}, "structure": {"cell": {"a": 3.675, "b": 11.99, "c": 12.014}, "sites": [["Cu", "4c", 0, 0.1688, 0.25], ["Ac", "4c", 0, 0.8993, 0.25], ["Th", "8f", 0, 0.3676, 0.5598], ["N", "4a", 0, 0, 0], ["N", "4c", 0, 0.5557, 0.25], ["N", "8f", 0, 0.2638, 0.1118]], "relaxed_in": "r²SCAN", "starting_structure": "a calculated one from the Alexandria database"}, "ground_state": {"method": "r²SCAN", "program": "dft", "energy_above_hull_meV_per_atom": 0, "magnetic_order": "none"}, "run_times": {"this_property": ["r²SCAN single point with band energies, 6 runs (16 atoms, 48 k-points): from 9 s (bands at 50 k-points) to 47 s (bands at 320 k-points) on 16 vCPUs, summing to 2.3 min.", "BoltzTraP2, band interpolation and Boltzmann transport (16 atoms, 8 bands, 631 irreducible k-points): 18 s on 4 vCPUs (AMD EPYC).", "Together these used 39 vCPU-minutes."]}}